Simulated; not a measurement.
{"formula": "Hf2FeIr", "space_group": "P4/mmm", "property": "magnetocrystalline anisotropy and orbital moments", "method": {"name": "r²SCAN with spin–orbit coupling, in the projected form, by second variation, summed by tetrahedra", "program": "dft", "known_error": "On 20 ferromagnetic metals in our tests, given their measured structures and orders, it had the measured easy direction for 16 and the anisotropy constant within a factor of two for 10, but another order can reverse its sign. r²SCAN has no unique form for spins that can tilt. On 60 random magnets with small cells, in the DFT code but with smearing, older PAW data and coarser k-meshes, the spin–orbit part in its multicollinear form, which we trust less, differed from the projected form's by a median of 21%, and had the other sign for 6. In the projected form, second variation came within 10% of self-consistent runs for 56 of the 58 of those that had both."}, "notes": ["The anisotropy is for 0 K, and includes the dipolar energy. We haven't tested the orbital moments against measurements.", "The remaining notes are on the crystal's structure and ground state.", "r²SCAN puts the magnetic metals Cr, Fe and Co too low in energy beside many of their compounds, so one that has been made can seem unstable, most of all where that element is among its competing phases.", "r²SCAN can give a metal moments that are too large, or that the real one lacks, and can choose the wrong order."], "caution": "Some of these results are doubtful; see the notes after them.", "values": {"anisotropy_constant_MJ_per_m3": 0.078, "anisotropy_energy_meV_per_magnetic_atom": 0.032, "easy_axis": "c", "direction_is_clear_of_the_k_point_error": false, "spin_magnetisation_T": 0.16, "orbital_moments_μB": {"spins along c": {"Hf": -0.019, "Fe": 0.036, "Ir": 0.033}, "spins along [110]": {"Hf": -0.026, "Fe": 0.023, "Ir": 0.041}}}, "structure": {"cell": {"a": 3.201, "c": 6.466}, "sites": [["Hf", "2g", 0, 0, 0.2392], ["Fe", "1c", 0.5, 0.5, 0], ["Ir", "1d", 0.5, 0.5, 0.5]], "relaxed_in": "r²SCAN", "starting_structure": "a calculated one from the Open Quantum Materials Database"}, "ground_state": {"method": "r²SCAN", "program": "dft", "energy_above_hull_meV_per_atom": 54, "magnetic_order": "ferromagnetic"}, "notes_on_the_results": {"notes": ["Spin–orbit coupling is added to the collinear state by second variation. In r²SCAN the spin moments within atomic spheres are Hf −0.19, Fe 1.54, Ir 0.20 μB.", "The easy axis comes out as c. Spins at right angles to it, along [110], cost 0.0323 meV per magnetic atom more, so K = 0.078 MJ/m³, to within about 0.085 from the k-points and how they are summed. K is too near its error, so which direction is easier isn't settled.", "In meV per magnetic atom, the energy along [110] less that along c is made of −0.0007 from spin–orbit coupling in second variation with smearing, +0.0396 from removing the smearing and −0.0066 from the dipolar fields between the atoms (without a sample's shape). Half the change in each element's spin–orbit energy is Hf +0.1223, Fe +0.0294, Ir −0.1344. That splits what two elements cause together equally between them, and would add up to the first part if second order were exact. The shares leave out what removing the smearing adds, so they are at best a rough guide to which element causes the anisotropy.", "Orbital moments are means over a site's atoms, projected on orthogonalised (Löwdin) atomic orbitals, in second variation, and positive where parallel to the atom's spin.", "The anisotropy field 2|K|/M would be 1.23 T and the hardness 1.96, but no field, magnetic hardness or energy product is given as a value, since K's sign isn't settled.", "The elements' parts nearly cancel, so second variation may be far off a self-consistent result.", "The dipolar part is summed over the spin density of the run without spin–orbit coupling. It leaves out each atom's field on itself, taking an atom to be all the points that lie nearest to it. With touching spheres as the atoms, it would be −0.0061 meV per magnetic atom, in place of −0.0066.", "In its projected form, r²SCAN sees the spin density only along the direction that is being tested, so a tilt of the spins away from that direction has no exchange field.", "By the DFT code's own check, second variation's spin–orbit part may be off even in sign, through terms of higher order in the coupling or too coarse a k-mesh.", "The finest k-mesh has 13,824 points. The directions' energies are summed on it by tetrahedra, which have no smearing but converge more slowly with the k-mesh. The density, the spin and orbital moments and the elements' shares have a Gaussian smearing of 0.1 eV. The PAW data and the cutoff, of 627 eV, are the defaults of the DFT code.", "The remaining notes are on the crystal's structure and ground state.", "Another structure of this formula, one from the Materials Project in space group Fm-3m, lies 38 meV per atom below the crystal."]}, "run_times": {"this_property": ["r²SCAN single point (4 atoms, 512 k-points, spin-polarised): 42 s on 4 vCPUs (Intel Xeon).", "NumPy and SciPy, dipolar sum over the spin density: 3 s on 4 vCPUs (Intel Xeon).", "r²SCAN single point with force-theorem magnetic anisotropy, continued from the converged state, 2 runs (4 atoms, 512 k-points, spin-polarised): 4.4 min (4,096-point k-mesh for the non-self-consistent bands) and 8.5 min (13,824-point k-mesh for the non-self-consistent bands) on 4 vCPUs (Intel Xeon).", "Together these used 54 vCPU-minutes."]}}